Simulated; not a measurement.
{"formula": "K2NiRh2Se6", "space_group": "C2/m", "property": "refractive index and optical absorption", "method": {"name": "r²SCAN by independent particles, moved to HSE06's gap, without excitons, local fields, phonons or spin–orbit coupling", "program": "dft", "known_error": "In our tests on 54 crystals with direct gaps over 1.2 eV, it missed the refractive index measured below the gap by 3% on average, while Abbe numbers were about a quarter too high, and absorption near the edge was often only half the measured."}, "notes": ["The onsets share the error of HSE06's gap. In our tests on eight compounds of Cr, Fe, Co or Ni without moments, HSE06's gap was always wider than the measured one, by 0.5 to 2.3 eV, about as much as it lay above plain r²SCAN's.", "Coordinates of k are in the reciprocal axes of the conventional cell."], "caution": "Some of these results are doubtful; see the notes after them.", "values": {"refractive_index_at_long_wavelengths": 3.45, "electronic_permittivity": 11.9, "refractive_index_at_589_nm": 2.14, "refractive_index_at_589_nm_by_polarisation": {"at 5° from a": 2.16, "along b": 2.1, "nearly perpendicular to the ab plane": 2.39}, "birefringence_at_long_wavelengths": 1.022, "birefringence_at_589_nm": 0.292, "abbe_number": null, "onset_of_direct_absorption_at_1_per_μm_eV": 1.31, "onset_above_band_gap_eV": 0.26, "onset_of_direct_absorption_at_10_per_μm_eV": 1.4, "direct_absorption_at_589_nm_per_μm": 23, "efficiency_of_an_ideal_solar_cell_0.5_μm_thick_by_direct_absorption_percent": 24.6}, "structure": {"cell": {"a": 6.431, "b": 11.142, "c": 7.746, "beta": 106.71}, "sites": [["K", "4g", 0, 0.17, 0], ["Ni", "2c", 0, 0, 0.5], ["Rh", "4h", 0, 0.3323, 0.5], ["Se", "4i", 0.2679, 0, 0.3324], ["Se", "8j", 0.2205, 0.1609, 0.6665]], "relaxed_in": "r²SCAN", "starting_structure": "a calculated one from the Alexandria database"}, "ground_state": {"method": "r²SCAN", "program": "dft", "energy_above_hull_meV_per_atom": 15, "magnetic_order": "none"}, "notes_on_the_results": {"notes": ["Every transition is moved up by 0.43 eV, which makes the least direct gap 1.27 eV, as in HSE06. The band gap in HSE06 is 1.04 eV, and without phonons nothing is absorbed between the two.", "The transition across r²SCAN's least direct gap, at the zone-boundary point k = (0, 0, 0.5), is weak: its Kane energy 2|p|²/m is 0.03 eV, as a mean over polarisations. That is summed over the 2 transitions within about 0.03 eV of the lowest. The first transition at that point whose mean Kane energy is 1 eV or more lies 2.05 eV higher.", "The polarisations' onsets lie close together: their spread, from where one reaches 1 per μm to where all do, is 0.04 eV.", "Up to 8 eV, the mean ε₂, smoothed by 0.1 eV, has 5 peaks, of which the lowest in energy and the most prominent are 16 at 1.8 eV, 14 at 3.2 eV, 6.3 at 4.5 eV and 6.0 at 5.8 eV.", "Light of 589 nm lies above the direct gap, so the index there is the real part of a complex one, which we haven't tested and which can change fast with the wavelength. The mean index rises by 0.3305 from 656 to 486 nm, for an Abbe number of 3.5, which doesn't count, since the crystal absorbs at or near those wavelengths.", "Sunlight (AM1.5G) offers 46.0 mA/cm² above the band gap of 1.04 eV, of which a film 500 nm thick on a mirror, with no reflection at its front, absorbs 35.9 by direct transitions. With only the radiative loss of a perfect absorber with that gap, a film's efficiency would be 24.6%.", "Spin–orbit coupling, which is left out, narrows the least direct gap by 0.17 eV, and may move the onsets by as much.", "The remaining notes are on the crystal's structure and ground state.", "At its size, the gap in r²SCAN is typically 20 to 40% too narrow, by our tests, and can be under half the real one."]}, "run_times": {"this_property": ["HSE06 single point with band energies (11 atoms, 80 k-points, bands at 7 k-points): 66 s on 16 vCPUs (Intel Xeon).", "HSE06 single point (11 atoms, 80 k-points): 58 s on 16 vCPUs (Intel Xeon).", "r²SCAN single point with independent-particle optics (11 atoms, 144 k-points, 36-point k-mesh for the optics, 148 bands, k·p interpolation between the k-points): 2.2 min on 4 vCPUs (Intel Xeon).", "r²SCAN single point with independent-particle optics (11 atoms, 144 k-points, 1 k-point for the optics, 32 empty bands): 68 s on 4 vCPUs (Intel Xeon).", "Together these used 47 vCPU-minutes."]}}